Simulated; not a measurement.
{"formula": "PbUO2(SeO3)2", "space_group": "Pmc2_1", "property": "Bader charges", "method": {"name": "r²SCAN, with Bader's analysis of the density", "program": "our DFT code", "known_error": "In our tests on over 100 crystals, our DFT code's and VASP's mean charges of an element differed by 0.01 e in the median, and by about 0.3 e at most, in perchlorates, where our DFT code's match a calculation with all the electrons."}, "notes": ["Sites are numbered by element in the order of the structure's list, and are given only where an element's atoms differ by 0.05 e or more.", "A Bader charge is not an oxidation state: in a salt it's usually smaller, and in an alloy it also counts how the atoms share the space.", "Our own script averages the atoms' charges, and gives any maximum of the density on a bond between two like atoms of a non-metal or metalloid to those atoms.", "The values leave out spin–orbit coupling.", "The remaining notes are on the crystal's structure and ground state.", "Where empty 5f levels set the gap, that in r²SCAN can be far narrower than a hybrid functional's, and we haven't tested it against measurement.", "With spin–orbit coupling a gap in r²SCAN is usually too narrow, so it needn't be nearer the real one than the gap without."], "caution": "The crystal's structure or ground state is in some doubt; see the notes after the results.", "structure": {"cell": {"a": 11.955, "b": 5.922, "c": 11.464}, "sites": [["Pb", "2a", 0, 0.0082, 0], ["Pb", "2b", 0.5, 0.4377, 0.2003], ["U", "4c", 0.2481, 0.5039, 0.4454], ["Se", "2a", 0, 0.3531, 0.2516], ["Se", "2b", 0.5, 0.1043, 0.9326], ["Se", "4c", 0.2677, 0.1391, 0.669], ["O", "2a", 0, 0.0893, 0.1995], ["O", "2b", 0.5, 0.1993, 0.7948], ["O", "4c", 0.1073, 0.3318, 0.3503], ["O", "4c", 0.1529, 0.3249, 0.0313], ["O", "4c", 0.1652, 0.1975, 0.5692], ["O", "4c", 0.2197, 0.2508, 0.7951], ["O", "4c", 0.3463, 0.3406, 0.3589], ["O", "4c", 0.3518, 0.3509, 0.6135], ["O", "4c", 0.3902, 0.245, 0.9969]], "relaxed_in": "r²SCAN", "starting_structure": "a measured one from the Crystallography Open Database"}, "values": {"mean_charges_e": {"Pb": 1.54, "U": 3.09, "Se": 2.11, "O": -1.11}, "charges_of_unlike_sites_e": {"O1": -1.13, "O2": -1.15, "O3": -1.15, "O4": -0.97, "O5": -1.15, "O6": -1.14, "O7": -0.98, "O8": -1.16, "O9": -1.16}, "mean_basin_volumes_Å3": {"Pb": 23.6, "U": 14.5, "Se": 17.2, "O": 16.2}}, "ground_state": {"method": "r²SCAN", "program": "our DFT code", "energy_above_hull_meV_per_atom": 0, "magnetic_order": "none"}, "notes_on_the_results": {"notes": ["The remaining notes are on the crystal's structure and ground state.", "The ground state's band edges weren't searched for again with spin–orbit coupling, so its gap with that may be too wide."]}, "run_times": {"this_property": ["Our DFT code, r²SCAN single point with Bader charges (48 atoms, 60 k-points): 76 s on 16 vCPUs (AMD EPYC)."]}}